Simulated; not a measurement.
{"formula": "PtSi", "space_group": "Cmcm", "property": "plasma frequency and Fermi velocity", "method": {"name": "r²SCAN", "program": "The DFT code and BoltzTraP2 26.3.1", "known_error": "In our tests on 28 metals, its plasma frequencies missed the measured ones by 13% in the median and were mostly too high, most of all in the magnets Fe and FeSn, at 1.7 and 2.6 times the measured."}, "notes": ["BoltzTraP2 interpolated the bands from 516 irreducible k-points. The sums over the Fermi surface are at 300 K, without spin–orbit coupling. The plasma frequency is Drude's, unscreened. All electrons are taken to have one mean free path λ, which isn't calculated. Correlations that make electrons heavier are left out."], "structure": {"cell": {"a": 3.233, "b": 8.591, "c": 4.631}, "sites": [["Pt", "4c", 0, 0.1002, 0.25], ["Si", "4c", 0, 0.8049, 0.25]], "relaxed_in": "r²SCAN", "starting_structure": "a calculated one from the Alexandria database"}, "values": {"plasma_frequency_eV": 4.25, "rms_fermi_velocity_1e5_m_per_s": 6.48, "resistivity_times_mean_free_path_1e-16_ohm_m2": 19.9, "lowest_plasma_frequency_eV": 3.68, "highest_plasma_frequency_eV": 4.9, "resistivity_times_mean_free_path_along_best_axis_1e-16_ohm_m2": 15.6, "resistivity_times_mean_free_path_along_worst_axis_1e-16_ohm_m2": 23.8}, "measured": ["Measured on PtSi (Pnma): plasma energy 3.69 eV (film, IR ellipsometry)."], "ground_state": {"method": "r²SCAN", "program": "dft", "energy_above_hull_meV_per_atom": 73, "magnetic_order": "none"}, "notes_on_the_results": {"notes": ["The plasma frequency is 4.90 eV along c, 4.06 along a and 3.68 along b, with a root mean square of 4.25. On their own k-mesh, these sums have 0.26 states per eV and atom at the Fermi level.", "The resistivity times λ is 15.6 × 10⁻¹⁶ Ω m² along c, 22.3 along b and 23.8 along a, with a harmonic mean of 19.9.", "The remaining notes are on the crystal's structure and ground state.", "The crystal lies 73 meV per atom above another structure of this formula, a measured one (COD 2106969) in space group Pnma."]}, "run_times": {"this_property": ["r²SCAN single point with band energies, 3 runs (4 atoms, 756 k-points): from 13 s (bands at 192 k-points) to 16 s (bands at 516 k-points) on 4 vCPUs (AMD EPYC), summing to 42 s.", "BoltzTraP2, band interpolation and Boltzmann transport, 2 runs (4 atoms, 4 bands): 11 s (192 irreducible k-points) and 12 s (516 irreducible k-points) on 4 vCPUs (AMD EPYC).", "Together these used 4.3 vCPU-minutes."]}}